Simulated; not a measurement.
{"formula": "YMg2Co", "space_group": "Cmcm", "property": "Bader charges", "method": {"name": "r²SCAN, with Bader's analysis of the density", "program": "our DFT code", "known_error": "In our tests on over 100 crystals, our DFT code's and VASP's mean charges of an element differed by 0.01 e in the median, and by about 0.3 e at most, in perchlorates, where our DFT code's match a calculation with all the electrons."}, "notes": ["A Bader charge is not an oxidation state: in a salt it's usually smaller, and in an alloy it also counts how the atoms share the space.", "Our own script averages the atoms' charges, and gives any maximum of the density on a bond between two like atoms of a non-metal or metalloid to those atoms.", "Electrons between the atoms, as in an electride, count as an atom's unless the density has a maximum there.", "The remaining notes are on the crystal's structure and ground state.", "r²SCAN puts the magnetic metals Cr, Fe and Co too low in energy beside many of their compounds, so one that has been made can seem unstable, most of all where that element is among its competing phases.", "r²SCAN can give a metal moments that are too large, or that the real one lacks, and can choose the wrong order."], "values": {"mean_charges_e": {"Y": 1.32, "Mg": 1.02, "Co": -3.36}, "mean_basin_volumes_Å3": {"Y": 19.7, "Mg": 11.7, "Co": 41.3}}, "structure": {"cell": {"a": 3.886, "b": 10.156, "c": 8.554}, "sites": [["Y", "4c", 0, 0.0612, 0.25], ["Mg", "8f", 0, 0.3484, 0.0539], ["Co", "4c", 0, 0.7661, 0.25]], "relaxed_in": "r²SCAN", "starting_structure": "a calculated one from the Alexandria database"}, "ground_state": {"method": "r²SCAN", "program": "our DFT code", "energy_above_hull_meV_per_atom": 96, "magnetic_order": "antiferromagnetic"}, "run_times": {"this_property": ["Our DFT code, r²SCAN single point with Bader charges (16 atoms, 320 k-points, spin-polarised): 2.6 min on 16 vCPUs (Intel Xeon)."]}}